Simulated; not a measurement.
{"formula": "NaH4F5", "space_group": "I4_1/a", "property": "spin–orbit splittings at the band edges", "method": {"name": "r²SCAN with spin–orbit coupling", "program": "dft", "known_error": "In our tests on 11 semiconductors with no atom heavier than tellurium, r²SCAN's split-off energies were typically 5% under the measured ones (in Carrier and Wei, arXiv:cond-mat/0403409), while its gaps are usually too narrow, and its spin splittings have had only one test against measurement (Sakano et al., arXiv:1205.3005)."}, "notes": ["The bands, and so the gap, were made self-consistent with spin–orbit coupling, with no atom moved.", "The crystal has an inversion, which with time reversal keeps every level twofold, so no band's spins are split.", "The remaining notes are on the crystal's structure and ground state.", "The gap of a halide in r²SCAN is typically 25 to 35% too narrow, by our tests."], "structure": {"origin_choice": 2, "cell": {"a": 5.938, "c": 11.539}, "sites": [["Na", "4a", 0, 0.25, 0.125], ["H", "16f", 0.1219, 0.0775, 0.6889], ["F", "4b", 0, 0.25, 0.625], ["F", "16f", 0.2126, 0.0442, 0.9801]], "relaxed_in": "r²SCAN", "starting_structure": "a calculated one from the Open Quantum Materials Database"}, "values": {"r²SCAN_gap_without_the_coupling_eV": 8.38, "r²SCAN_gap_with_the_coupling_eV": 8.38, "valence_top_at": "Γ", "conduction_bottom_at": "Γ", "valence_spin_splitting_meV": 0, "valence_spin_splitting_coefficient_α_eV_Å": 0, "conduction_spin_splitting_meV": 0, "conduction_spin_splitting_coefficient_α_eV_Å": 0}, "ground_state": {"method": "r²SCAN", "program": "dft", "energy_above_hull_meV_per_atom": 0, "magnetic_order": "none"}, "notes_on_the_results": {"notes": ["Without the coupling, neither edge is a threefold level that lies clear of the other bands, so no split-off energy is given."]}, "run_times": {"this_property": ["r²SCAN+SOC single point with band energies (20 atoms, 4×4×4 k-mesh, with a search for the band edges over many further k-points): 4 s on 16 vCPUs (AMD EPYC)."]}}